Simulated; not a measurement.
{"formula": "Hf2WSi2", "space_group": "P4/mbm", "property": "plasma frequency and Fermi velocity", "method": {"name": "r²SCAN", "program": "The DFT code and BoltzTraP2 26.3.1", "known_error": "In our tests on 28 metals, its plasma frequencies missed the measured ones by 13% in the median and were mostly too high, most of all in the magnets Fe and FeSn, at 1.7 and 2.6 times the measured."}, "notes": ["BoltzTraP2 interpolated the bands from 130 irreducible k-points. The sums over the Fermi surface are at 300 K, without spin–orbit coupling. The plasma frequency is Drude's, unscreened. All electrons are taken to have one mean free path λ, which isn't calculated. Correlations that make electrons heavier are left out."], "structure": {"cell": {"a": 6.645, "c": 3.737}, "sites": [["Hf", "4g", 0.1743, 0.6743, 0], ["W", "2b", 0, 0, 0.5], ["Si", "4h", 0.3722, 0.8722, 0.5]], "relaxed_in": "r²SCAN", "starting_structure": "a calculated one from the Alexandria database"}, "values": {"plasma_frequency_eV": 2.54, "rms_fermi_velocity_1e5_m_per_s": 4.13, "resistivity_times_mean_free_path_1e-16_ohm_m2": 33.4, "lowest_plasma_frequency_eV": 2.43, "highest_plasma_frequency_eV": 2.59, "resistivity_times_mean_free_path_along_best_axis_1e-16_ohm_m2": 33.3, "resistivity_times_mean_free_path_along_worst_axis_1e-16_ohm_m2": 33.7}, "ground_state": {"method": "r²SCAN", "program": "dft", "energy_above_hull_meV_per_atom": 0, "magnetic_order": "none"}, "notes_on_the_results": {"notes": ["The plasma frequency is 2.59 eV in the ab plane and 2.43 along c, with a root mean square of 2.54. On their own k-mesh, these sums have 0.24 states per eV and atom at the Fermi level.", "The resistivity times λ is 33.3 × 10⁻¹⁶ Ω m² in the ab plane and 33.7 along c, with a harmonic mean of 33.4.", "The remaining notes are on the crystal's structure and ground state.", "Spin–orbit coupling takes the ground state's density of states at the Fermi level from 0.25 to 0.20 per eV per atom."]}, "run_times": {"this_property": ["r²SCAN single point with band energies (10 atoms, 252 k-points, bands at 60 k-points): 15 s on 4 vCPUs (AMD EPYC).", "r²SCAN single point with band energies, 2 runs (10 atoms, 252 k-points): 9 s (bands at 130 k-points) and 10 s (bands at 320 k-points) on 16 vCPUs (AMD EPYC).", "BoltzTraP2, band interpolation and Boltzmann transport, 2 runs (10 atoms): 4 s (6 bands, 60 irreducible k-points) and 4 s (7 bands, 130 irreducible k-points) on 4 vCPUs (AMD EPYC).", "Together these used 6.6 vCPU-minutes."]}}